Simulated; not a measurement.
{"formula": "Mg3Si2O5(OH)4", "space_group": "P31m", "property": "Raman spectrum", "method": {"name": "harmonic modes at Γ, from force constants by displacements in r²SCAN+rVV10, and Born charges and Raman tensors by perturbation theory in r²SCAN, with Placzek's formula for a powder's areas at 532 nm and 300 K, off resonance", "program": "The DFT code, with our own scripts for the modes, their symmetries and their areas", "known_error": "In our tests on 40 insulators, half of 110 measured Raman lines were met within 1.4%, and nine in ten within 7%; the line of largest area was the one that is measured strongest in 8 of 10 crystals (whose spectra we took from memory), and no efficiency was set against a measured one."}, "notes": ["Strongest means of largest area. Widths aren't calculated, and a narrow line may stand taller.", "Only a few kinds of bond are examined in naming a mode's motion, so it may also stretch others.", "Polar modes are given at their transverse frequencies, with only the Raman area that is scattered within about 15 cm⁻¹ of those. Their longitudinal and oblique waves scatter at other frequencies, and are left out of the lines, the total and the shares.", "Stability away from Γ wasn't calculated.", "The remaining notes are on the crystal's structure and ground state.", "The gap in r²SCAN+rVV10 is typically 20 to 30% too narrow, by our tests."], "structure": {"cell": {"a": 5.302, "c": 7.216}, "sites": [["Mg", "3c", 0.3316, 0, 0], ["H", "1a", 0, 0, 0.2891], ["H", "3c", 0.6527, 0, 0.7329], ["Si", "2b", "1/3", "2/3", 0.3837], ["O", "1a", 0, 0, 0.1562], ["O", "2b", "1/3", "2/3", 0.1629], ["O", "3c", 0.5076, 0, 0.4675], ["O", "3c", 0.6656, 0, 0.8657]], "relaxed_in": "r²SCAN+rVV10", "starting_structure": "a measured one from the Crystallography Open Database"}, "values": {"lines_allowed_by_symmetry": 28, "strongest_line_cm-1": 3815, "strongest_line_percent_of_area": 48, "strongest_line_efficiency_1e-9_per_cm_per_sr": 53, "total_efficiency_1e-9_per_cm_per_sr": 110, "lines": [{"frequency_cm-1": 111, "symmetry": "A1", "area_percent_of_strongest": 1, "kinetic_energy_and_motion": "O 100%"}, {"frequency_cm-1": 131, "symmetry": "E", "area_percent_of_strongest": 4, "kinetic_energy_and_motion": "O 50%, Si 26%, Mg 23%"}, {"frequency_cm-1": 209, "symmetry": "E", "area_percent_of_strongest": "<1", "kinetic_energy_and_motion": "Mg 69%, O 22%"}, {"frequency_cm-1": 237, "symmetry": "A1", "area_percent_of_strongest": 18, "kinetic_energy_and_motion": "O 64%, Mg 17%, Si 16%"}, {"frequency_cm-1": 283, "symmetry": "E", "area_percent_of_strongest": "<1", "kinetic_energy_and_motion": "O 81%"}, {"frequency_cm-1": 307, "symmetry": "E", "area_percent_of_strongest": "<1", "kinetic_energy_and_motion": "O 95%"}, {"frequency_cm-1": 321, "symmetry": "E", "area_percent_of_strongest": "<1", "kinetic_energy_and_motion": "O 65%, Mg 27%"}, {"frequency_cm-1": 353, "symmetry": "A1", "area_percent_of_strongest": 2, "kinetic_energy_and_motion": "O 49%, Mg 46%"}, {"frequency_cm-1": 372, "symmetry": "E", "area_percent_of_strongest": 2, "kinetic_energy_and_motion": "O 83%"}, {"frequency_cm-1": 392, "symmetry": "A1", "area_percent_of_strongest": 22, "kinetic_energy_and_motion": "O 72%, Mg 23%; shifts OH groups"}, {"frequency_cm-1": 421, "symmetry": "E", "area_percent_of_strongest": 1, "kinetic_energy_and_motion": "O 59%, Mg 19%"}, {"frequency_cm-1": 434, "symmetry": "E", "area_percent_of_strongest": 1, "kinetic_energy_and_motion": "O 55%, Mg 37%"}, {"frequency_cm-1": 445, "symmetry": "E", "area_percent_of_strongest": "<1", "kinetic_energy_and_motion": "O 73%, Mg 23%; shifts OH groups"}, {"frequency_cm-1": 469, "symmetry": "E", "area_percent_of_strongest": "<1", "kinetic_energy_and_motion": "O 58%, Mg 38%"}, {"frequency_cm-1": 491, "symmetry": "A1", "area_percent_of_strongest": 2, "kinetic_energy_and_motion": "O 55%, Mg 40%; shifts OH groups"}, {"frequency_cm-1": 504, "symmetry": "E", "area_percent_of_strongest": "<1", "kinetic_energy_and_motion": "O 88%"}, {"frequency_cm-1": 542, "symmetry": "A1", "area_percent_of_strongest": "<1", "kinetic_energy_and_motion": "O 58%, Mg 34%"}, {"frequency_cm-1": 612, "symmetry": "E", "area_percent_of_strongest": "<1", "kinetic_energy_and_motion": "H 88%; turns OH groups"}, {"frequency_cm-1": 628, "symmetry": "E", "area_percent_of_strongest": 2, "kinetic_energy_and_motion": "H 90%; turns OH groups"}, {"frequency_cm-1": 690, "symmetry": "A1", "area_percent_of_strongest": 24, "kinetic_energy_and_motion": "O 56%, H 17%, Si 16%"}, {"frequency_cm-1": 712, "symmetry": "A1", "area_percent_of_strongest": 3, "kinetic_energy_and_motion": "H 74%, O 22%; turns OH groups"}, {"frequency_cm-1": 720, "symmetry": "E", "area_percent_of_strongest": 1, "kinetic_energy_and_motion": "Si 45%, H 44%"}, {"frequency_cm-1": 780, "symmetry": "E", "area_percent_of_strongest": "<1", "kinetic_energy_and_motion": "H 48%, Si 41%"}, {"frequency_cm-1": 949, "symmetry": "E", "area_percent_of_strongest": 1, "kinetic_energy_and_motion": "O 75%, Si 25%; stretches Si–O"}, {"frequency_cm-1": 1057, "symmetry": "A1", "area_percent_of_strongest": 1, "kinetic_energy_and_motion": "O 59%, Si 40%; stretches Si–O"}, {"frequency_cm-1": 3797, "symmetry": "E", "area_percent_of_strongest": 4, "kinetic_energy_and_motion": "H 94%; stretches O–H"}, {"frequency_cm-1": 3815, "symmetry": "A1", "area_percent_of_strongest": 100, "kinetic_energy_and_motion": "H 94%; stretches O–H"}, {"frequency_cm-1": 3850, "symmetry": "A1", "area_percent_of_strongest": 14, "kinetic_energy_and_motion": "H 94%; stretches O–H"}], "optical_modes_by_where_symmetry_allows_them": {"Raman and infrared": "11A1 + 17E", "neither Raman nor infrared": "6A2"}, "mean_electronic_permittivity": 2.45}, "ground_state": {"method": "r²SCAN+rVV10", "program": "dft", "energy_above_hull_meV_per_atom": 0, "magnetic_order": "none"}, "notes_on_the_results": {"notes": ["In the vibration at 3815 cm⁻¹, with the largest move of an atom taken as 0.1 Å, the first-order changes of length include 0.00 to +0.11 Å for O–H (0.96 Å long).", "For the three strongest lines, the sites with at least 15% of the kinetic energy are: H2 (94%) in the A1 line at 3815 cm⁻¹; O3 (35%), H2 (17%), Si (16%) and O2 (16%) in the A1 line at 690 cm⁻¹; O1 (50%), Mg (23%) and O4 (15%) in the A1 line at 392 cm⁻¹. An element's sites are numbered in the structure's order."]}, "run_times": {"this_property": ["r²SCAN+rVV10 finite-difference Γ-point phonons with their ground state (18 atoms, 81 k-points): 65 s on 16 vCPUs (AMD EPYC).", "r²SCAN DFPT permittivity and Born charges with their ground state (18 atoms, 81 k-points, further k-points of its own for the field's response): 10 s on 16 vCPUs (AMD EPYC).", "r²SCAN DFPT Raman tensors and χ⁽²⁾ with their ground state (18 atoms, 3×3×3 k-mesh, 75-point k-mesh for the density and further k-points of its own for the field's response): 39 s on 16 vCPUs (AMD EPYC).", "Together these used 30 vCPU-minutes."]}}